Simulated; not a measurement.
{"formula": "Mg2Ni4ZnGe3", "space_group": "P-4m2", "property": "relaxed structure and formation energy", "method": {"name": "r²SCAN", "program": "dft", "known_error": "On alloys and other crystals with few anions or none in our tests, it missed measured formation enthalpies by 0.05 eV per atom and volumes by 1.5% on average. Its competing phases and elements may have used any of our builds. Put on one zero, their energies agreed within 0.13 meV per atom in nine of ten, but about one magnetic run in fifty ended in another state."}, "notes": ["A learned potential took the relaxation's first steps, and DFT finished it. No distortion of lower symmetry was looked for, except any that an order of spins or orbitals brings, so the crystal may be unstable against one.", "The hull is built from a list of measured and predicted phases of these elements, in the same method. Most of those were relaxed by a learned potential and then loosely by DFT, which in a few left the potential's cell as it was.", "In our tests the cohesive energies of 22 transition metals missed by 0.4 eV per atom on average, and a compound carries its elements' errors in proportion.", "The states at the Fermi level are averaged over about 0.1 eV.", "A label such as Ni1 counts that element's sites, in the structure's order.", "Our list of phases has no other structure of this formula, so none was compared."], "values": {"formation_energy_eV_per_atom": -0.228, "energy_above_hull_meV_per_atom": 105, "cohesive_energy_eV_per_atom": 3.74, "band_gap_eV": 0.0, "states_at_fermi_level_per_eV_per_atom": 0.53, "unenhanced_sommerfeld_coefficient_mJ_per_K2_per_mol_of_atoms": 1.25, "density_g_per_cm3": 6.45, "volume_Å3_per_atom": 14.6, "magnetic_order": "none", "dimensions_of_bonding": 3, "is_polar": false, "nearest_neighbours_Å": {"Ni–Ge": 2.27, "Ni–Zn": 2.42, "Mg–Ni": 2.82}, "neighbours": {"Mg": "8 Ni (4 at 2.82 and 4 at 3.28 Å), 6 Ge (4 at 2.92 and 2 at 3.16 Å) and 2 Zn at 3.16 Å", "Ni1 and Ni2": "4 Ge at 2.36 Å, 4 Ni at 2.63 Å and 4 Mg at 3.28 Å", "Ni3": "3 Ge (1 at 2.27 and 2 at 2.42 Å), 2 Zn at 2.42 Å and 4 Mg at 2.82 Å", "Zn": "4 Ni at 2.42 Å, 4 Ge at 2.63 Å and 4 Mg at 3.16 Å [distorted cuboctahedron]", "Ge1": "4 Ni at 2.42 Å, 4 Zn at 2.63 Å and 4 Mg at 3.16 Å [distorted cuboctahedron]", "Ge2": "5 Ni (1 at 2.27 and 4 at 2.36 Å) and 4 Mg at 2.92 Å"}, "shortest_distances_of_other_pairs_Å": {"Mg–Mg": 3.73, "Zn–Zn": 3.73, "Ge–Ge": 3.73}, "lowest_mixture_of_other_formulas": [{"formula": "Mg4Ni7Ge6", "space_group": "Im-3m", "share_of_atoms": 0.85, "formation_energy_eV_per_atom": -0.354, "structure_is_by_analogy": true}, {"formula": "Ni16Zn53", "space_group": "Cmce", "share_of_atoms": 0.093, "formation_energy_eV_per_atom": -0.201, "structure_is_from": "the Materials Project"}, {"formula": "NiZn", "space_group": "P4/mmm", "share_of_atoms": 0.057, "formation_energy_eV_per_atom": -0.254, "structure_is_from": "the Materials Project"}], "energy_above_that_mixture_meV_per_atom": 105}, "structure": {"cell": {"a": 3.725, "c": 10.519}, "sites": [["Mg", "2g", 0, 0.5, 0.257], ["Ni", "1a", 0, 0, 0], ["Ni", "1b", 0.5, 0.5, 0], ["Ni", "2g", 0, 0.5, 0.6473], ["Zn", "1c", 0.5, 0.5, 0.5], ["Ge", "1d", 0, 0, 0.5], ["Ge", "2g", 0, 0.5, 0.8629]], "relaxed_in": "r²SCAN", "before_relaxation": {"source": "a calculated one from the Alexandria database", "space_group": "P-4m2", "cell": {"a": 3.728, "c": 10.826}, "sites": [["Mg", "2g", 0, 0.5, 0.2598], ["Ni", "1a", 0, 0, 0], ["Ni", "1b", 0.5, 0.5, 0], ["Ni", "2g", 0, 0.5, 0.6496], ["Zn", "1c", 0.5, 0.5, 0.5], ["Ge", "1d", 0, 0, 0.5], ["Ge", "2g", 0, 0.5, 0.862]]}}, "notes_on_the_results": {"notes": ["The formation energy is relative to hcp Mg, ferromagnetic fcc Ni, hcp Zn and diamond Ge.", "No lower state came from starting with parallel or opposed spins."]}, "run_times": {"relaxation_and_ground_state": ["The learned potential PET-OMat, first guess at the structure, which DFT may not use (10 atoms): 6 s on 4 vCPUs (AMD EPYC).", "r²SCAN single point, 7 runs (10 atoms): from 19 s (256 k-points, light settings) to 41 s (256 k-points, spin-polarised, light settings) on 4 vCPUs (Intel Xeon), summing to 3.8 min.", "r²SCAN single point, 3 runs (20 atoms, 128 k-points, spin-polarised, light settings): 43 to 66 s each on 16 vCPUs (Intel Xeon), summing to 2.8 min.", "r²SCAN relaxation (10 atoms, 256 k-points, 8 steps): 62 s on 4 vCPUs (Intel Xeon).", "r²SCAN single point with band energies (10 atoms, 324 k-points, bands at 156 k-points): 15 s on 16 vCPUs (Intel Xeon).", "Together these used 68 vCPU-minutes."]}}